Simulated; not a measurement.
{"formula": "CuAuSe3S", "space_group": "P2_1/m", "property": "relaxed structure and formation energy", "method": {"name": "r²SCAN", "program": "dft", "known_error": "On compounds other than oxides and halides in our tests, it missed measured formation enthalpies by 0.06 eV per atom and volumes by 1.6% on average. Its competing phases and elements may have used any of our builds. Put on one zero, their energies agreed within 0.13 meV per atom in nine of ten, but about one magnetic run in fifty ended in another state."}, "notes": ["A learned potential took the relaxation's first steps, and DFT finished it. No distortion of lower symmetry was looked for, except any that an order of spins or orbitals brings, so the crystal may be unstable against one.", "The values with spin–orbit coupling rest on a further run, with no atom moved. All the others leave it out.", "The hull is built from a list of measured and predicted phases of these elements, in the same method. Most of those were relaxed by a learned potential and then loosely by DFT, which in a few left the potential's cell as it was.", "In our tests the cohesive energies of 22 transition metals missed by 0.4 eV per atom on average, and a compound carries its elements' errors in proportion.", "A label such as Se1 counts that element's sites, in the structure's order.", "The formation energy is relative to fcc Cu, fcc Au, trigonal Se and orthorhombic S₈.", "Our list of phases has no other structure of this formula, so none was compared.", "r²SCAN puts Cu's and Ag's filled d levels too high, so such a compound's gap is typically 0.6 to 1.1 eV too narrow, and can close."], "caution": "Some of these results are doubtful; see the notes after them.", "values": {"formation_energy_eV_per_atom": -0.102, "energy_above_hull_meV_per_atom": 39, "cohesive_energy_eV_per_atom": 3.08, "band_gap_eV": 0.2, "gap_is_direct": false, "least_direct_gap_eV": 0.71, "density_g_per_cm3": 6.69, "volume_Å3_per_atom": 21.89, "magnetic_order": "none", "formation_energy_with_spin_orbit_eV_per_atom": -0.106, "band_gap_with_spin_orbit_eV": 0.21, "least_direct_gap_with_spin_orbit_eV": 0.72, "dimensions_of_bonding": 3, "is_polar": false, "nearest_neighbours_Å": {"Cu–S": 2.27, "Se–S": 2.28, "Cu–Se": 2.44, "Au–Se": 2.49}, "neighbours": {"Cu": "1 S at 2.27 Å and 3 Se (1 at 2.44 and 2 at 2.46 Å) [CuSSe₃, with angles of 98, 99, 103 and 146°]", "Au": "6 Se (2 at 2.49, 2 at 2.50 and 2 at 3.45 Å) [AuSe₄ square, angles 82 to 98°]", "Se1": "1 Cu at 2.44 Å and 4 Au (2 at 2.50 and 2 at 3.45 Å)", "Se2": "1 S at 2.28 Å, 1 Cu at 2.46 Å and 1 Au at 2.49 Å", "S": "1 Cu at 2.27 Å and 2 Se at 2.28 Å"}, "shortest_distances_of_other_pairs_Å": {"Au–Au": 3.65, "Cu–Au": 3.81, "Au–S": 3.84}, "lowest_mixture_of_other_formulas": [{"formula": "AuSe", "space_group": "C2/m", "share_of_atoms": 0.333, "formation_energy_eV_per_atom": -0.132, "structure_is_from": "the Materials Project"}, {"formula": "CuS", "space_group": "R-3m", "share_of_atoms": 0.333, "formation_energy_eV_per_atom": -0.293, "structure_is_from": "our own calculations"}, {"formula": "Se", "share_of_atoms": 0.333}], "energy_above_that_mixture_meV_per_atom": 39}, "structure": {"cell": {"a": 4.494, "b": 7.297, "c": 8.041, "beta": 94.96}, "sites": [["Cu", "2e", 0.4657, 0.25, 0.3482], ["Au", "2a", 0, 0, 0], ["Se", "2e", 0.6512, 0.25, 0.0718], ["Se", "4f", 0.1083, 0.5054, 0.3091], ["S", "2e", 0.5886, 0.25, 0.6279]], "relaxed_in": "r²SCAN", "before_relaxation": {"source": "a calculated one from the Open Quantum Materials Database", "space_group": "P2_1/m", "cell": {"a": 4.433, "b": 7.379, "c": 8.135, "beta": 94.91}, "sites": [["Cu", "2e", 0.4752, 0.25, 0.3494], ["Au", "2a", 0, 0, 0], ["Se", "2e", 0.6431, 0.25, 0.071], ["Se", "4f", 0.1005, 0.5039, 0.3098], ["S", "2e", 0.591, 0.25, 0.6284]]}}, "notes_on_the_results": {"notes": ["With a gap as narrow as this crystal's, r²SCAN can put the wrong valley lowest, as it does in Ge.", "The CuS in the mixture lies 8 meV per atom below a measured form, which is in space group P6_3/mmc (COD 9009723).", "No moments survive from a start with parallel spins.", "The band gap is indirect, from the zone-boundary point k = (0.5, 0, −0.5) to Γ. The least direct gap lies at a point near k = (0, 0.17, 0). Here k is in the reciprocal axes of the conventional cell."]}, "run_times": {"relaxation_and_ground_state": ["The learned potential PET-MAD, first guess at the structure, which DFT may not use (12 atoms): 16 s on 4 vCPUs (AMD EPYC).", "r²SCAN single point, 5 runs (12 atoms): from 9 s (54 k-points, light settings) to 27 s (160 k-points) on 4 vCPUs (AMD EPYC), summing to 87 s.", "r²SCAN single point (12 atoms, 192 k-points): 11 s on 16 vCPUs (AMD EPYC).", "r²SCAN relaxation (12 atoms, 72 k-points, 7 steps): 12 s on 16 vCPUs (AMD EPYC).", "r²SCAN single point with band energies (12 atoms, 90 k-points, bands at 158 k-points): 19 s on 16 vCPUs (AMD EPYC).", "r²SCAN single point with band energies (12 atoms, 90 k-points, bands at 26 k-points): 26 s on 4 vCPUs (AMD EPYC).", "r²SCAN+SOC single point with band energies (12 atoms, 54 k-points, bands at 14 k-points): 18 s on 16 vCPUs (AMD EPYC).", "Together these used 25 vCPU-minutes."]}}